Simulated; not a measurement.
{"formula": "FeIr", "space_group": "I4_1/amd", "property": "Bader charges", "method": {"name": "r²SCAN, with Bader's analysis of the density", "program": "our DFT code", "known_error": "In our tests on over 100 crystals, our DFT code's and VASP's mean charges of an element differed by 0.01 e in the median, and by about 0.3 e at most, in perchlorates, where our DFT code's match a calculation with all the electrons."}, "notes": ["A Bader charge is not an oxidation state: in a salt it's usually smaller, and in an alloy it also counts how the atoms share the space.", "Our own script averages the atoms' charges, and gives any maximum of the density on a bond between two like atoms of a non-metal or metalloid to those atoms.", "Electrons between the atoms, as in an electride, count as an atom's unless the density has a maximum there.", "The values leave out spin–orbit coupling.", "The remaining notes are on the crystal's structure and ground state.", "r²SCAN puts the magnetic metals Cr, Fe and Co too low in energy beside many of their compounds, so one that has been made can seem unstable, most of all where that element is among its competing phases.", "r²SCAN can give a metal moments that are too large, or that the real one lacks, and can choose the wrong order."], "caution": "The crystal's structure or ground state is in some doubt; see the notes after the results.", "values": {"mean_charges_e": {"Fe": 0.68, "Ir": -0.68}, "mean_basin_volumes_Å3": {"Fe": 9.7, "Ir": 16.8}}, "structure": {"origin_choice": 2, "cell": {"a": 3.683, "c": 7.801}, "sites": [["Fe", "4a", 0, 0.75, 0.125], ["Ir", "4b", 0, 0.25, 0.375]], "relaxed_in": "r²SCAN", "starting_structure": "a calculated one from the Alexandria database"}, "ground_state": {"method": "r²SCAN", "program": "our DFT code", "energy_above_hull_meV_per_atom": 104, "magnetic_order": "antiferromagnetic"}, "notes_on_the_results": {"notes": ["The remaining notes are on the crystal's structure and ground state.", "The crystal lies 104 meV per atom above another structure of this formula, one built by analogy with a form of FeRh, in space group Pm-3m.", "In its magnetic order, a distortion strains the crystal by up to 1.1% and shifts atoms by up to 0.02 Å, which is averaged out in the structure that is given."]}, "run_times": {"this_property": ["Our DFT code, r²SCAN single point with Bader charges (8 atoms, 882 k-points, spin-polarised): 21 s on 16 vCPUs (Intel Xeon)."]}}